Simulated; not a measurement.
{"formula": "TlHgCl3", "space_group": "Pnma", "property": "relaxed structure and ground state", "method": {"name": "LDA", "program": "dft", "in_general": "The crystal is relaxed with density functional theory in a plane-wave PAW code, using LDA, the local density approximation, with spin. DFT starts from a learned potential's guess (PET-MAD or PET-OMat) where that lies near the starting structure, and from the starting structure too where the guess goes far. A few collinear magnetic orders are tried wherever a moment survives, and the relaxation keeps the starting symmetry unless such an order lowers it. All this is at 0 K, for perfectly ordered crystals, without zero-point energy, spin–orbit coupling, a Hubbard U or long-range dispersion forces.", "caveats": ["Spin–orbit coupling, which is left out, may narrow this gap. In our tests on 202 insulators with thallium, pooled over methods from PBE and r²SCAN to hybrids and G₀W₀, it took 0.15 eV off the gap in the median, and up to 1.0.", "Its PAW files were made for PBE, and in tests two programs' LDA formation energies typically differed by 0.01 eV per atom, and by 0.02 in oxides."]}, "values": {"volume_Å3_per_atom": 24.64, "density_g_per_cm3": 6.89, "formation_energy_eV_per_atom": -0.916, "band_gap_eV": 2.05, "least_direct_gap_eV": 2.05, "magnetic_order": "none"}, "structure": {"cell": {"a": 8.645, "b": 4.104, "c": 13.893}, "sites": [["Tl", "4c", 0.0664, 0.25, 0.1735], ["Hg", "4c", 0.3262, 0.25, 0.947], ["Cl", "4c", 0.2107, 0.25, 0.7862], ["Cl", "4c", 0.3448, 0.25, 0.5118], ["Cl", "4c", 0.4662, 0.25, 0.1053]], "relaxed_in": "LDA", "starting_structure": "a calculated one from the Materials Project", "before_relaxation": {"space_group": "Pnma", "cell": {"a": 9.248, "b": 4.37, "c": 14.073}, "sites": [["Tl", "4c", 0.048, 0.25, 0.1662], ["Hg", "4c", 0.3273, 0.25, 0.9534], ["Cl", "4c", 0.2277, 0.25, 0.7953], ["Cl", "4c", 0.3445, 0.25, 0.5162], ["Cl", "4c", 0.4571, 0.25, 0.1034]]}}, "notes_on_the_results": {"notes": ["Relaxed TlHgCl₃: space group Pnma, 20 atoms in the primitive cell, 24.64 Å³ per atom, 6.89 g/cm³", "Neighbours: Tl has 9 Cl at 3.14 to 3.58 Å. Hg has 6 Cl at 2.45 to 2.82 Å [HgCl₆ octahedron, uneven bonds, angles 83 to 100°]. Cl1 has 1 Hg at 2.45 Å and 4 Tl (2 at 3.20 and 2 at 3.22 Å). Cl2 has 2 Hg at 2.68 Å (100° apart) and 3 Tl (2 at 3.14 and 1 at 3.21 Å). Cl3 has 3 Hg (1 at 2.51 and 2 at 2.82 Å) and 2 Tl at 3.19 and 3.58 Å. The shortest Tl–Hg distance is 3.87 Å and Hg–Hg 3.93 Å.", "Formation energy: −0.916 eV per atom, from hcp Tl (space group P6_3/mmc), solid Hg (space group R-3m) and Cl₂ molecules.", "Magnetism: no moments survive from a start with parallel spins.", "Band gap (LDA): 2.05 eV, direct, at the zone-boundary point k = (0, 0, 0.5). Spin–orbit coupling, which is left out, may narrow this gap. In our tests on 202 insulators with thallium, pooled over methods from PBE and r²SCAN to hybrids and G₀W₀, it took 0.15 eV off the gap in the median, and up to 1.0. Here k is in the reciprocal axes of the conventional cell."]}, "run_times": {"this_calculation": ["LDA single point (20 atoms, 16 k-points, spin-polarised): 12 s on 4 vCPUs (AMD EPYC).", "LDA relaxation (20 atoms, 16 k-points, 9 steps): 17 s on 4 vCPUs (AMD EPYC).", "LDA relaxation (20 atoms, 84 k-points, 2 steps): 9 s on 16 vCPUs (AMD EPYC).", "LDA single point with band energies (20 atoms, 20 k-points, bands at 60 k-points): 17 s on 16 vCPUs (Intel Xeon).", "LDA single point with band energies, 2 runs (20 atoms, 20 k-points): 9 s (bands at 17 k-points) and 10 s (bands at 18 k-points) on 4 vCPUs (AMD EPYC).", "Together these used 10 vCPU-minutes."]}}